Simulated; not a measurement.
{"step": "SiH4* → SiH3* + H*", "covered_by": "iPr-dad*, 1 in the cell, or 0.7 a nm²", "abbreviations": {"iPr-dad": "1,4-diisopropyl-1,4-diazabutadiene, C8H16N2"}, "face": "CoSi₂(111)", "about": "Part of a network of reactions for the thermal atomic layer deposition of CoSi2 on itself. The slab was cut from the crystal at rev-vdW-DF2's lattice (a = 5.349 Å), and is 10.7 Å thick, with its lowest 50% of atoms held and Si outermost. In rev-vdW-DF2 it had the lowest surface energy of 18 endings of 9 low-index faces that aren't polar, each in its smallest cell, at chemical potentials midway between those of the film's equilibria with its two neighbouring solids. In rev-vdW-DF2's tests of this slab with Cl, CO and an adatom, a finer k-mesh than the energies' moved an energy of adsorption by up to 0.02 eV (1.6%), a wider cell (where the site was the same) by 0.01 eV (1.2%), and more held layers by 0.09 eV (7.5%), where the percentages are of those energies' mean size.", "method": "Plane-wave PAW DFT in our DFT code. rev-vdW-DF2 made the structures and vibrations, from starts that learned potentials proposed, and r²SCAN+rVV10, optB88-vdW and RPBE are single points on those structures. optB88-vdW is close kin to rev-vdW-DF2, so their agreement shows little. RPBE has no dispersion, so it binds large fragments too weakly, to the slab and to each other. A star marks what is adsorbed. Energies are electronic, with no zero-point energy unless they say so. PET-MAD ran with D3 dispersion. The slab is Co48Si96, with its lowest 72 atoms held, in a cell of 1.49 nm² by 30 Å, with a dipole correction. Its k-mesh is 2×2 shifted for structures and 3×3 shifted for energies, which are extrapolated from a Gaussian smearing of 0.2 eV. Each energy had a search for lower electronic states. rev-vdW-DF2's also tested for a magnet, and the other methods have spin only where it found one. In a bond or a structure the slab's atoms are marked (s) and the layer's (l), and z is from the slab's highest atom under the layer alone. Atoms count as bonded within 1.22 times the sum of their covalent radii plus 0.1 Å, and hollows of different stacking aren't told apart. Wavenumbers are with the slab held still, so by the reduced mass the stretch of a bond to one of its atoms is too low, by up to about half where that atom is much the lighter. The layer is held still too, so the stretch of a heavy atom's bond to one of its light atoms can be several times too low. The layer's copies are spectators, and whatever the equation names is added to them. Every structure has that same count, which stay whole on the slab but are arranged anew, and its energy is taken against the layer alone, as its own search arranged it, which needn't be the lowest way. What is added can squeeze the spectators into the rest of a small cell, which can cost more than on a wide face at this coverage. Only a metal atom that is added, bare or in a complex, may bond to spectators, and not if one of its ligands is their like. Any other bond to one counts as another species, and so as another step. Whether such a layer would form, or last at a process's temperature, isn't tested here. Each reactant and product is at its lowest found, in a cell of its own with the whole layer. But SiH4* was sought by landing the free molecule, so a lower form may lie behind a barrier. A path may pass through such a form, and the values still count from the given one.", "the_layer_alone_in_rev-vdW-DF2": {"copies_by_their_bonds": {"N to 1 Co and 1 Si (×2)": 1}}, "search": "The learned potential PET-MAD began 18 scans and 40 guesses with the bonds half made, tried tops in 80 further arrangements of the spectators, and refined the lowest. DFT tried 3 of its lowest paths, and a lower one may exist. Moves between sites, of the spectators too, are taken to be faster than the step.", "known_errors": ["Against 15 barriers of small molecules on Ru, Rh, Ir and NiAl, derived from measurements (three are those of functionals that match molecular beams, one of them RPBE), the mean absolute error was 0.41 eV (46% of the mean size) in rev-vdW-DF2, 0.50 (55%) in r²SCAN+rVV10, 0.35 (39%) in optB88-vdW and 0.16 (18%) in RPBE. On average rev-vdW-DF2 put the 7 from the gas 0.56 eV (77%) too low, the 5 splittings on the surface 0.29 eV (31%) too low and the 3 recombinations 0.28 eV (22%) too high. In rev-vdW-DF2, 29 differences between them of over 0.2 eV (0.87 on average) were 58% off, and 86% had the right sign. So rev-vdW-DF2 missed our pass mark (0.2 eV and 25%, with differences under 50% off and 85% right in sign). RPBE met it. Trends between faces are barely tested. No measured case had a halogen, a precursor or a large ligand, or was on Mo or a silicide.", "That check is of clean faces. Among spectators only two values were checked, water's binding among O on Ru and CO's barrier to burning among O on Rh (with 0.44 of a layer, against the measured 0.5), and the mean absolute error was 0.18 eV (20% of the mean size) in rev-vdW-DF2, 0.33 (37%) in r²SCAN+rVV10, 0.18 (21%) in optB88-vdW and 0.27 (30%) in RPBE. These are too few for a pass.", "A lower arrangement may exist. A fragment that is no step's reactant has seldom had such a start.", "Of 161 random states and tops on covered faces, a search twice as long from another seed found one lower by over 0.1 eV for 29 (18%), by 1.12 eV at most, and only a higher one for 25. It found one for 1 of the 2 that had none.", "In 14 random cases with no spin in the narrower cells, VASP's r²SCAN+rVV10 gave the saddles' heights over their two ends within 0.008 eV of this program's on average (1.0% of their mean size), and 0.04 eV at worst."], "outcome": "The top is a saddle that was converged on DFT's forces, with a negative curvature along its mode. DFT relaxations from its two sides gave the structures before and after it. Those could stop at 0.05 eV/Å, so either may be a shelf and no true minimum. It's the highest point of a path of several stages, not all of which DFT followed. The reactants are still whole on both sides of this saddle, so it only changes how they're bound. ", "top_above_the_reactants_eV": {"covered": {"rev-vdW-DF2": 0.42, "r²SCAN+rVV10": 0.38, "optB88-vdW": 0.44, "RPBE": 0.46, "range": "0.08 eV, 19% of their mean size (0.06 eV without RPBE)"}}, "top_above_the_free_molecule_eV": {"covered": {"rev-vdW-DF2": 0.15, "r²SCAN+rVV10": 0.12, "optB88-vdW": 0.1, "RPBE": 0.56, "range": "0.46 eV, 198% of their mean size (0.05 eV without RPBE)", "signs": "agree"}}, "top_above_the_products_eV": {"covered": {"rev-vdW-DF2": 1.47, "r²SCAN+rVV10": 1.77, "optB88-vdW": 1.3, "RPBE": 1.27, "range": "0.50 eV, 34% of their mean size (0.47 eV without RPBE)"}}, "reaction_energy_eV": {"covered": {"rev-vdW-DF2": -1.05, "r²SCAN+rVV10": -1.39, "optB88-vdW": -0.86, "RPBE": -0.82, "range": "0.57 eV, 55% of their mean size (0.53 eV without RPBE)", "signs": "agree"}, "clean": {"rev-vdW-DF2": -1.02, "r²SCAN+rVV10": -1.31, "optB88-vdW": -0.86, "RPBE": -0.82}}, "rates": {"about": "By transition-state theory, at kT/h over the highest in free energy of the top and the two sides, with no tunnelling, diffusion or count of equivalent paths. Where two fragments meet, a constant is per site, and is to be multiplied by both coverages. The adsorbate's atoms vibrate harmonically on a rigid slab, with imaginary modes and those under 50 cm⁻¹ raised to that, which understates the entropy of what is loosely bound. They leave out the layer's own vibrations and the entropy of its arrangements.", "°C": [200, 300, 400], "forward": {"rev-vdW-DF2_zero_point_change_to_the_top_eV": -0.03, "rev-vdW-DF2_prefactor_over_the_top_at_300_°C_per_s": "6.8e+11", "log10_rate_constant_per_s": {"rev-vdW-DF2": [7.7, 8.4, 8.9], "r²SCAN+rVV10": [8.1, 8.8, 9.2], "optB88-vdW": [7.5, 8.3, 8.8], "RPBE": [7.3, 8.1, 8.7], "range": [0.8, 0.7, 0.5], "range_without_RPBE": [0.6, 0.5, 0.4]}}, "backward": {"rev-vdW-DF2_zero_point_change_to_the_top_eV": -0.01, "rev-vdW-DF2_prefactor_over_the_top_at_300_°C_per_s": "5.9e+13", "log10_rate_constant_per_s": {"rev-vdW-DF2": [-1.9, 0.9, 2.9], "r²SCAN+rVV10": [-5.0, -1.7, 0.6], "optB88-vdW": [0.0, 2.4, 4.2], "RPBE": [0.2, 2.6, 4.3], "range": [5.2, 4.3, 3.7], "range_without_RPBE": [5.0, 4.1, 3.6]}}, "from_the_gas": {"about": "Of an ideal gas that is trapped at every collision, and then either leaves or takes this step, on 15 sites a nm². It assumes a free way to where the path begins, which may be a ready hole in the layer, so the real chance may be orders of magnitude lower.", "collisions_per_site_and_s_at_10_Pa": [14000.0, 13000.0, 12000.0], "log10_chance_per_collision_if_the_way_in_is_free": {"rev-vdW-DF2": [-3.6, -3.2, -2.8], "r²SCAN+rVV10": [-3.2, -2.9, -2.6], "optB88-vdW": [-3.0, -2.7, -2.4], "RPBE": [-7.9, -6.7, -5.9], "range": [4.9, 4.0, 3.5], "range_without_RPBE": [0.6, 0.5, 0.4]}}}, "in_rev-vdW-DF2": {"apart": {"SiH4*": "it lies clear of the slab", "H*": "H to 1 Co and 1 Si", "SiH3*": "Si to 1 Co and 3 Si"}, "along_the_path": {"before": {"eV_against_the_top_on_the_structures_mesh": -0.42, "parting_Si1–H3_Å": 1.49, "bonded": "it lies clear of the slab"}, "top": {"eV_against_the_top_on_the_structures_mesh": 0.0, "parting_Si1–H3_Å": 1.53, "bonded": "no bond to the slab"}, "after": {"eV_against_the_top_on_the_structures_mesh": -0.71, "parting_Si1–H3_Å": 2.02, "bonded": "Si to 1 Co and 2 Si; H to 1 Co and 1 Si"}}, "at_the_top": {"bonds_to_the_slab_Å": "none, and the nearest contact is 2.07 Å", "own_bonds_Å": {"Si1–H2": 1.49, "Si1–H3": 1.53, "Si1–H4": 1.49, "Si1–H5": 1.5}, "bader_charge_e": -0.01, "bader_charges_e": {"Si1": 2.56, "H2": -0.65, "H3": -0.62, "H4": -0.65, "H5": -0.65}, "work_function_eV": {"the_layer_alone": 4.18, "with_it": 4.12}, "wavenumbers_cm-1": "124i 54 61 149 183 206 800 806 847 903 907 1774 2128 2163 2185", "to_the_nearest_spectators_Å": ["Si1–H(l) 3.63"], "structure_Å": "Si1 0.00 0.00 2.77; H2 1.48 0.06 2.66; H3 -0.58 -0.51 1.45; H4 -0.57 1.35 3.03; H5 -0.41 -0.95 3.86; H(l) 2.52 -2.61 2.81"}}, "notes": ["Some of the clean face's values are from a cell of another width.", "On the clean face, the Si–H distance is already 2.01 Å in the minimum before the saddle, which is past what counts as a bond. ", "The two faces' tops are bound in unlike ways, so their difference includes a change of path.", "Where a top lies below the reactants or the products, the barrier is only the rise to the higher of those.", "In RPBE the reactant lies above the free molecule at this structure, so barriers and rates from that state mean little there."], "run_times": ["a search for a fragment's layers with the learned potential PET-MAD (274 atoms): 5,647 s on 16 vCPUs (AMD EPYC).", "anneals by molecular dynamics, and relaxations with a learned potential, and not DFT (170 atoms): 119 s on one shared H100.", "relaxations with a learned potential, and not DFT (170 atoms): 2 s on one shared H100.", "rev-vdW-DF2 relaxation of a slab in our DFT code, 5 runs (170 atoms): 358 to 687 s each on 16 vCPUs (AMD EPYC).", "rev-vdW-DF2 single point on a slab in our DFT code, with a search for lower electronic states, 4 runs (170 to 175 atoms): 105 to 1,217 s each on 16 vCPUs (AMD EPYC, Intel Xeon).", "a search for a fragment's poses with the learned potential PET-MAD (149 atoms): 226 s on 16 vCPUs (AMD EPYC).", "a search for a step's saddles with the learned potential PET-MAD, 2 runs (149 to 175 atoms): 4,408 to 4,923 s each on 16 vCPUs (Intel Xeon).", "a search for a fragment's poses among spectators with the learned potential PET-MAD (175 atoms): 563 s on 16 vCPUs (AMD EPYC).", "rev-vdW-DF2 search for a saddle and its ends in our DFT code, with the learned potential PET-MAD choosing the steps (175 atoms): 2,326 s on 16 vCPUs (AMD EPYC).", "r²SCAN+rVV10 single point on a slab in our DFT code, with a search for lower electronic states, 2 runs (170 to 175 atoms): 313 to 463 s each on 16 vCPUs (AMD EPYC, Intel Xeon).", "optB88-vdW single point on a slab in our DFT code, with a search for lower electronic states, 2 runs (170 to 175 atoms): 138 to 367 s each on 16 vCPUs (AMD EPYC, Intel Xeon).", "RPBE single point on a slab in our DFT code, with a search for lower electronic states, 2 runs (170 to 175 atoms): 65 to 94 s each on 16 vCPUs (AMD EPYC).", "rev-vdW-DF2 force constants of an adsorbate by finite differences in our DFT code (175 atoms): 856 s on 16 vCPUs (AMD EPYC)."]}